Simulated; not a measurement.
{"formula": "SrCu2Ga3", "space_group": "P6/mmm", "property": "Bader charges", "method": {"name": "r²SCAN, with Bader's analysis of the density", "program": "our DFT code", "known_error": "In our tests on over 100 crystals, our DFT code's and VASP's mean charges of an element differed by 0.01 e in the median, and by about 0.3 e at most, in perchlorates, where our DFT code's match a calculation with all the electrons."}, "notes": ["A Bader charge is not an oxidation state: in a salt it's usually smaller, and in an alloy it also counts how the atoms share the space.", "Our own script averages the atoms' charges, and gives any maximum of the density on a bond between two like atoms of a non-metal or metalloid to those atoms.", "Electrons between the atoms, as in an electride, count as an atom's unless the density has a maximum there."], "caution": "The crystal's structure or ground state is in some doubt; see the notes after the results.", "values": {"mean_charges_e": {"Sr": 1.32, "Cu": -0.31, "Ga": -0.24}, "mean_basin_volumes_Å3": {"Sr": 18.1, "Cu": 15.5, "Ga": 18.7}}, "structure": {"cell": {"a": 5.452, "c": 4.085}, "sites": [["Sr", "1a", 0, 0, 0], ["Cu", "2c", "1/3", "2/3", 0], ["Ga", "3g", 0.5, 0, 0.5]], "relaxed_in": "r²SCAN", "starting_structure": "a calculated one from the Alexandria database"}, "ground_state": {"method": "r²SCAN", "program": "our DFT code", "energy_above_hull_meV_per_atom": 43, "magnetic_order": "none"}, "notes_on_the_results": {"notes": ["The remaining notes are on the crystal's structure and ground state.", "Another structure of this formula, one from OQMD in space group Cmcm, lies 43 meV per atom below the crystal."]}, "run_times": {"this_property": ["Our DFT code, r²SCAN single point with Bader charges (6 atoms, 972 k-points): 14 s on 4 vCPUs (AMD EPYC)."]}}